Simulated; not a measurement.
{"formula": "LiRhSnO4", "space_group": "Imma", "property": "Mössbauer parameters", "of": {"nucleus": "119Sn"}, "method": {"name": "r²SCAN", "program": "dft", "known_error": "In our tests its isomer shifts missed 27 measured ones by 0.12 mm/s on average, and its splittings were typically a quarter off, and too large for tin(II)."}, "notes": ["The parameters are for atoms at rest. Velocities are for the γ ray of 23.87 keV. The splitting has the sign of eQVzz, for the excited level's tabulated quadrupole moment Q of −132 mb (Stone, IAEA, INDC(NDS)-0833, 2021).", "The isomer shift is against CaSnO₃ or SnO₂, from the density at the nucleus by a straight line that is fitted to the measured shifts of 27 sites. How well it ranks similar crystals hasn't been tested.", "Spin–orbit coupling is left out, which can move the gradients at and beside Sn. In our tests it moved some heavy elements' by next to nothing, and Bi's in Bi₂Se₃ by over half.", "The remaining notes are on the crystal's structure and ground state.", "In our tests on compounds of Rh, Ir, Pd, Pt or Au with oxygen or a halogen, the gap in r²SCAN was typically 30 to 50% narrower than HSE06's, which may itself be too wide."], "structure": {"cell": {"a": 6.097, "b": 6.242, "c": 8.603}, "sites": [["Li", "4e", 0, 0.25, 0.6213], ["Rh", "4c", 0.25, 0.25, 0.25], ["Sn", "4a", 0, 0, 0], ["O", "8h", 0, 0.0284, 0.2387], ["O", "8i", 0.2289, 0.25, 0.0099]], "relaxed_in": "r²SCAN", "starting_structure": "a calculated one, made by putting other elements into a structure from the Materials Project or the Crystallography Open Database and relaxing it with the learned potential PET-OMat"}, "values": {"sites": {"Sn": {"isomer_shift_mm_per_s": 0.5, "quadrupole_splitting_mm_per_s": 0.76, "Vzz_1e21_V_per_m2": -8.63, "asymmetry": 0.58, "Vzz_axis": "at 33° to its shortest bond (to O)"}}}, "ground_state": {"method": "r²SCAN", "program": "dft", "energy_above_hull_meV_per_atom": 0, "magnetic_order": "none"}, "notes_on_the_results": {"notes": ["By Löwdin's projections, Sn's valence shell holds 0.89 s and 1.46 p electrons, of which the p orbital along the axis of Vzz holds 0.51 electrons, and the two across it 0.47 each on average. These counts move charge from anions to cations, so they compare only between sites with like neighbours, and to about 0.03 electron. In our tests an imbalance of under 0.2 electron followed the gradient poorly. In a few test crystals an s electron was worth about +3.6 mm/s of shift, and a p electron −0.4."]}, "run_times": {"this_property": ["r²SCAN single point with electric field gradients (14 atoms, 6×6×6 k-mesh): 14 s on 4 vCPUs (Intel Xeon).", "r²SCAN single point (14 atoms, 6×6×6 k-mesh): 20 s on 4 vCPUs (Intel Xeon).", "Together these used 2.3 vCPU-minutes."]}}